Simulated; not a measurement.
{"formula": "Sn2VF8", "space_group": "C2/m", "property": "electric field gradients and quadrupole couplings", "method": {"name": "r²SCAN+U+rVV10 (U = 1 eV on V)", "program": "dft", "known_error": "In our tests on 74 crystals, none a known magnet or with a U, 83 quadrupole couplings lay typically 10% from the measured ones, but small ones can be far off, and in four salts with nearly degenerate d orbitals Fe's Mössbauer splittings were mostly 1.6 to 3 times too large."}, "notes": ["The gradients are for atoms at rest. Vzz is the tensor's principal value of largest size. A coupling is the size of eQVzz/h, for the isotope's tabulated quadrupole moment Q (Stone, IAEA, INDC(NDS)-0833, 2021). A site's number counts its element's sites in the structure's order.", "Spin–orbit coupling is left out, which can move the gradients at and beside Sn. In our tests it moved some heavy elements' by next to nothing, and Bi's in Bi₂Se₃ by over half.", "The gradients are those of the magnetic state, whose order, uneven filling of the orbitals or slight distortion can give a site a gradient or an asymmetry that the structure's symmetry forbids. Where it makes a site's atoms differ, the largest is given. An NQR line leaves out the hyperfine field of that order, which would split it.", "The remaining notes are on the crystal's structure and ground state.", "In our tests on five chlorides and bromides, the gap in r²SCAN with a U was up to 1.5 eV too narrow. We have tested no fluoride, whose gap may be several eV too narrow.", "r²SCAN+U+rVV10 can choose the wrong magnetic order, or give one to a crystal that really has none.", "A U can give moments to a compound with one d electron that really has none, as it does the metal SrVO₃, and VO₂, whose ions really pair."], "caution": "The crystal's structure or ground state is in some doubt; see the notes after the results.", "structure": {"cell": {"a": 10.962, "b": 7.099, "c": 4.525, "beta": 110.1}, "sites": [["Sn", "4i", 0.3556, 0, 0.6488], ["V", "2a", 0, 0, 0], ["F", "4i", 0.1384, 0, 0.8814], ["F", "4i", 0.432, 0, 0.1844], ["F", "8j", 0.0824, 0.1904, 0.2946]], "relaxed_in": "r²SCAN+U+rVV10 (U = 1 eV on V)", "starting_structure": "a calculated one from the Alexandria database"}, "values": {"sites": {"Sn": {"Vzz_1e21_V_per_m2": -14.9, "asymmetry": 0.39}, "V": {"Vzz_1e21_V_per_m2": 3.76, "asymmetry": 0.06, "Vzz_axis": "towards a neighbouring F", "isotope": "51V", "quadrupole_coupling_size_MHz": 4.73, "highest_NQR_line_MHz": 1.01}, "F1": {"Vzz_1e21_V_per_m2": 5.44, "asymmetry": 0.03}, "F2": {"Vzz_1e21_V_per_m2": -7.36, "asymmetry": 0.43}, "F3": {"Vzz_1e21_V_per_m2": 10.2, "asymmetry": 0.1}}}, "ground_state": {"method": "r²SCAN+U+rVV10", "program": "dft", "energy_above_hull_meV_per_atom": 101, "magnetic_order": "ferromagnetic", "kind_of_order_is_decided_in_this_method": false}, "notes_on_the_results": {"notes": ["By Löwdin's projections, V's d orbitals hold 2.93 electrons, and dxy + dx²−y² − (dxz + dyz)/2 − dz² is +0.61, with z along the axis of Vzz. These counts move charge from anions to cations, so they compare only between sites with like neighbours, and to about 0.03 electron. A positive imbalance makes Vzz more positive, but uneven p orbitals, which aren't counted, often outweigh it.", "The remaining notes are on the crystal's structure and ground state.", "The crystal's relaxation moved far from the starting structure.", "The magnetic order is undecided, since the lowest states are too close to rank with confidence.", "The gap depends on the order: in r²SCAN+U+rVV10 and on the same k-points, another state, with opposed spins and no net moment, has a gap that is 0.09 eV wider.", "The electrons with a U may settle in several states, and this is the lowest that a search found in this cell."]}, "run_times": {"this_property": ["r²SCAN+U+rVV10 single point with electric field gradients (11 atoms, 252 k-points, spin-polarised): 22 s on 16 vCPUs (AMD EPYC).", "r²SCAN+U+rVV10 single point (11 atoms, 252 k-points, spin-polarised): 24 s on 16 vCPUs (AMD EPYC).", "Together these used 12 vCPU-minutes."]}}